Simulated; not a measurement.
{"formula": "Cs2RbEuF6", "space_group": "P2_1/c", "property": "refractive index and optical absorption", "method": {"name": "r²SCAN by independent particles, moved to HSE06's gap, without excitons, local fields, phonons or spin–orbit coupling", "program": "dft", "known_error": "We have no test on magnets, and in our tests on 54 other crystals with direct gaps over 1.2 eV, it missed the refractive index measured below the gap by 3% on average."}, "notes": ["Spin–orbit coupling, which is left out, splits a partly filled f shell, and may change the gap and this spectrum markedly.", "The onsets share the error of HSE06's gap. We have no test on trivalent europium, whose empty 4f level may set the gap, and in our tests on three chalcogenides of divalent europium, whose gaps start from 4f levels, HSE06 was 1 to 1.5 eV narrower than the measured gap.", "Coordinates of k are in the reciprocal axes of the conventional cell.", "The remaining notes are on the crystal's structure and ground state.", "r²SCAN puts Eu's filled 4f levels too high, which narrows the gap of a compound of divalent Eu or closes it, and its volume can be 5% too small. It also binds trivalent Eu too weakly, by about 0.6 eV for each Eu atom beyond its usual error, in our test against measurement.", "Beside the open 4f shell of trivalent Ce, Eu or Yb, the gap in r²SCAN usually opens at the 4f levels, and was 4 to 8 times too narrow in our tests on five oxides.", "r²SCAN can choose the wrong magnetic order, or give one to a crystal that really has none."], "caution": "Some of these results are doubtful; see the notes after them.", "structure": {"cell": {"a": 6.872, "b": 6.91, "c": 11.859, "beta": 125.57}, "sites": [["Cs", "4e", 0.259, 0.0319, 0.7492], ["Rb", "2a", 0, 0, 0], ["Eu", "2d", 0.5, 0, 0.5], ["F", "4e", 0.1963, 0.0345, 0.2773], ["F", "4e", 0.2864, 0.6927, 0.0406], ["F", "4e", 0.3557, 0.2474, 0.0475]], "relaxed_in": "r²SCAN", "starting_structure": "a guess, made by putting other elements into another crystal's structure, and relaxing or resizing it with learned potentials"}, "values": {"refractive_index_at_long_wavelengths": 1.41, "electronic_permittivity": 2.0, "refractive_index_at_589_nm": 1.42, "birefringence_at_long_wavelengths": 0.002, "birefringence_at_589_nm": 0.002, "abbe_number": 120, "onset_of_direct_absorption_at_1_per_μm_eV": 7.25, "onset_above_band_gap_eV": 1.97, "onset_of_direct_absorption_at_10_per_μm_eV": 8.26, "direct_absorption_at_589_nm_per_μm": 0, "efficiency_of_an_ideal_solar_cell_0.5_μm_thick_by_direct_absorption_percent": 0.0}, "ground_state": {"method": "r²SCAN", "program": "dft", "energy_above_hull_meV_per_atom": 0, "magnetic_order": "ferromagnetic", "kind_of_order_is_decided_in_this_method": false}, "notes_on_the_results": {"notes": ["Every transition is moved up by 4.30 eV, which makes the least direct gap 5.30 eV, as in HSE06. That is also its band gap, to within 0.02 eV.", "The transition across r²SCAN's least direct gap, at a point near k = (0.24, 0.24, −0.23), is forbidden or nearly so: its Kane energy 2|p|²/m is under 0.01 eV. No transition at that point up to 3.0 eV higher has a mean Kane energy of 1 eV.", "Direct absorption that is under 1 per μm, but can still matter in a thick piece, begins at the least direct gap of 5.30 eV.", "The polarisations' onsets lie close together: their spread, from where one reaches 1 per μm to where all do, is 0.02 eV.", "Up to 12 eV, the mean ε₂, smoothed by 0.1 eV, has a peak of 0.40 at 8.5 eV.", "The shift exceeds the gap that it corrects, so the strength of the absorption near the edge is uncertain. Where that absorption is strong, the index is uncertain too, even at long wavelengths. In a magnet one shift for all transitions is crude, and those within an ion's own shell, which colour many such crystals, are missing. r²SCAN misplaces the f levels of Eu, so the transitions from or to them are unreliable.", "The remaining notes are on the crystal's structure and ground state.", "Learned potentials relaxed some other structures of this formula and put them higher, and DFT didn't calculate them, so one may still be lower.", "Its Eu has a moment of about 6 μB, which marks it as trivalent, or nearly so. The real trivalent ion has no moment in its ground state, since its orbital moment, which is left out here, cancels its spin. r²SCAN also puts its one empty majority-spin 4f level at or just above the Fermi level, which closes any real gap or makes it far too narrow.", "The magnetic order is undecided, since the lowest states are too close to rank with confidence."]}, "run_times": {"this_property": ["HSE06 single point with band energies (20 atoms, 18 k-points, bands at 7 k-points, spin-polarised): 46 s on 16 vCPUs (AMD EPYC).", "r²SCAN single point with independent-particle optics (20 atoms, 100 k-points, 50-point k-mesh for the optics, 201 bands, k·p interpolation between the k-points, spin-polarised): 1.7 min on 16 vCPUs (Intel Xeon).", "r²SCAN single point with independent-particle optics (20 atoms, 100 k-points, 1 k-point for the optics, 54 empty bands, spin-polarised): 66 s on 16 vCPUs (AMD EPYC).", "Together these used 57 vCPU-minutes."]}}